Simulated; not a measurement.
{"formula": "Sr3Cu2Ga9", "space_group": "Immm", "property": "plasma frequency and Fermi velocity", "method": {"name": "r²SCAN", "program": "The DFT code and BoltzTraP2 26.3.1", "known_error": "In our tests on 28 metals, its plasma frequencies missed the measured ones by 13% in the median and were mostly too high, most of all in the magnets Fe and FeSn, at 1.7 and 2.6 times the measured."}, "notes": ["BoltzTraP2 interpolated the bands from 2392 irreducible k-points. The sums over the Fermi surface are at 300 K, without spin–orbit coupling. The plasma frequency is Drude's, unscreened. All electrons are taken to have one mean free path λ, which isn't calculated. Correlations that make electrons heavier are left out."], "values": {"plasma_frequency_eV": 3.64, "rms_fermi_velocity_1e5_m_per_s": 6.23, "resistivity_times_mean_free_path_1e-16_ohm_m2": 24.7, "lowest_plasma_frequency_eV": 2.93, "highest_plasma_frequency_eV": 4.1, "resistivity_times_mean_free_path_along_best_axis_1e-16_ohm_m2": 20.1, "resistivity_times_mean_free_path_along_worst_axis_1e-16_ohm_m2": 36.1}, "structure": {"cell": {"a": 4.394, "b": 9.81, "c": 12.847}, "sites": [["Sr", "2a", 0, 0, 0], ["Sr", "4i", 0, 0, 0.3077], ["Cu", "4h", 0, 0.2102, 0.5], ["Ga", "2d", 0.5, 0, 0.5], ["Ga", "8l", 0, 0.2793, 0.1367], ["Ga", "8l", 0, 0.3625, 0.341]], "relaxed_in": "r²SCAN", "starting_structure": "a calculated one from the Alexandria database"}, "ground_state": {"method": "r²SCAN", "program": "dft", "energy_above_hull_meV_per_atom": 75, "magnetic_order": "none"}, "notes_on_the_results": {"notes": ["The plasma frequency is 4.10 eV along a, 3.78 along c and 2.93 along b, with a root mean square of 3.64. On their own k-mesh, these sums have 0.26 states per eV and atom at the Fermi level.", "The resistivity times λ is 20.1 × 10⁻¹⁶ Ω m² along a, 22.8 along c and 36.1 along b, with a harmonic mean of 24.7."]}, "run_times": {"this_property": ["r²SCAN single point with band energies, 10 runs (14 atoms, 160 k-points): from 10 s (bands at 54 k-points) to 56 s (bands at 1,196 k-points) on 16 vCPUs (AMD EPYC), summing to 6.0 min.", "BoltzTraP2, band interpolation and Boltzmann transport, 5 runs (14 atoms): from 3 s (6 bands, 54 irreducible k-points) to 31 s (7 bands, 2,392 irreducible k-points) on 4 vCPUs (Intel Xeon), summing to 50 s.", "Together these used 1.7 vCPU-hours."]}}